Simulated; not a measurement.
{"formula": "In2HfI2Br4", "space_group": "C2/m", "property": "orbital make-up of the electronic states", "method": {"name": "r²SCAN+rVV10, with Löwdin's projections of the states", "program": "our DFT code", "known_error": "In our tests on 61 crystals, our DFT code and VASP agreed within 0.05 eV on a centre and 1 point on a share nine times in ten, but another choice of orbitals often changes a share by 10 to 60% of itself, and typically moves a centre by 0.1 eV, or by 0.3 for an early metal's d and 0.7 for a metal's p."}, "notes": ["Our DFT code projects the states on free atoms' orbitals, made orthogonal by Löwdin's method, and our own script averages over energy, so counts and shares are approximate.", "A shell's centre is the mean energy of the middle 80% of its filled states, over all its element's atoms, and its marks are the means around their 10% and 90% points. Its count includes its share of the bonds, so a formally empty shell has one too.", "Energies are from the valence-band top, and states are counted down to −17 eV. A shell may have gaps between its marks, so its centre is a mean and needn't be a level. Weight in a distant band can pull a mark far out, and the centre too.", "The shares of the highest filled and the lowest empty state are means over any states that are degenerate with them. Those within 0.3 eV can differ, since a flatter band nearby can outweigh that state.", "The rest of the states lies in shells that aren't named, such as most elements' outer s, or in no orbital, as between the atoms. Most metals' empty p shells aren't projected on, so their neighbours' counts and shares take in part of that weight.", "These states are calculated without spin–orbit coupling, which would split Br 4p, Hf 5d, I 5p and In 5p.", "The remaining notes are on the crystal's structure and ground state.", "The gap of a halide in r²SCAN+rVV10 is typically 25 to 35% too narrow, by our tests.", "With spin–orbit coupling a gap in r²SCAN+rVV10 is usually too narrow, so it needn't be nearer the real one than the gap without."], "structure": {"cell": {"a": 13.531, "b": 7.341, "c": 7.408, "beta": 123.75}, "sites": [["In", "4i", 0.2458, 0, 0.7975], ["Hf", "2a", 0, 0, 0], ["I", "4i", 0.2492, 0, 0.3244], ["Br", "8j", 0.0332, 0.2481, 0.7891]], "relaxed_in": "r²SCAN+rVV10", "starting_structure": "a calculated one from the Alexandria database"}, "values": {"filled_shells": {"In 5s": {"electrons_per_atom": 2.0, "centre_eV": -2.44, "lower_mark_eV": -4.4, "upper_mark_eV": -0.3}, "In 5p": {"electrons_per_atom": 0.8, "centre_eV": null, "lower_mark_eV": null, "upper_mark_eV": -1.2}, "Hf 5d": {"electrons_per_atom": 2.5, "centre_eV": null, "lower_mark_eV": null, "upper_mark_eV": -1.6}, "I 5p": {"electrons_per_atom": 5.2, "centre_eV": -1.69, "lower_mark_eV": -3.5, "upper_mark_eV": -0.6}, "Br 4p": {"electrons_per_atom": 5.3, "centre_eV": -2.45, "lower_mark_eV": -4.1, "upper_mark_eV": -1.0}}, "shares_within_0.3_eV_of_the_valence_band_top_percent": {"I 5p": 37, "In 5s": 34, "Br 4p": 26, "In 5p": 1, "Hf 5d": 1, "the rest": 1}, "shares_within_0.3_eV_of_the_conduction_band_bottom_percent": {"Hf 5d": 71, "In 5p": 14, "Br 4p": 7, "I 5p": 4, "the rest": 4}, "shares_of_the_highest_filled_state_percent": {"In 5s": 43, "I 5p": 35, "Br 4p": 21, "the rest": 1}, "shares_of_the_lowest_empty_state_percent": {"Hf 5d": 77, "In 5p": 13, "Br 4p": 4, "I 5p": 1, "the rest": 4}}, "ground_state": {"method": "r²SCAN+rVV10", "program": "our DFT code", "energy_above_hull_meV_per_atom": 13, "magnetic_order": "none"}, "notes_on_the_results": {"notes": ["Part of In 5p lies far down, among the s bands, which pull its lower mark down to −13.9 eV, and can pull its centre too, which comes out at −4.18 eV, so neither is given as a value.", "Part of Hf 5d lies far down, among the s bands, which pull its lower mark down to −11.4 eV, and can pull its centre too, which comes out at −3.55 eV, so neither is given as a value."]}, "run_times": {"this_property": ["Our DFT code, r²SCAN+rVV10 single point with density of states (9 atoms, 100 k-points, 900-point k-mesh for the density of states): 72 s on 16 vCPUs (Intel Xeon)."]}}